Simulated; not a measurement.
{"formula": "Mn2VS6", "space_group": "C2/m", "property": "phonon spectrum", "method": {"name": "harmonic phonons by finite displacements in r²SCAN+rVV10", "program": "The DFT code for the forces and phonopy 4.13 for the interpolation, with our own scripts for the force constants and sums", "known_error": "In our tests on crystals that r²SCAN makes magnetic metals, the highest optical frequency at Γ, without any longitudinal shift, was typically 4% from the measured one and at worst 19% (12 crystals), but it gave a stable ferromagnet (hcp Co) a large imaginary mode in two programs."}, "notes": ["The force constants are from frozen waves at 6 distinct wavevectors, on a superlattice that is at least 6 Å across. The softest waves were calculated again with more k-points.", "The electrons are smeared by 0.15 eV, which weakens any anomaly that comes from the Fermi surface.", "The sums over the modes are given whether or not the crystal survives to each temperature, and leave out anharmonicity, thermal expansion, the electrons' part and the spins' part.", "The k-points can move a metal's low modes far: in our tests a denser mesh raised one by half in one metal, and made a large imaginary one real in another.", "An instability that the Fermi surface causes between the calculated wavevectors could be missed, as could a weak one to a uniform strain.", "The Debye temperature is that of a Debye spectrum with the same mean frequency, and can lie far from the usual one, which rests on the sound waves.", "The dispersion's lines are in the reciprocal axes of the conventional cell, and run from Γ up to the wave that doubles the primitive cell. A point with * is interpolated, which is least sure for the lowest branches, and can make a real mode imaginary. On a superlattice under 10 Å across, a low mode with * can be off by half or more, as one was in our test of HfVGe.", "Wavevectors q are in the reciprocal axes of the conventional cell.", "The remaining notes are on the crystal's structure and ground state.", "Without a U, r²SCAN+rVV10 can turn an insulating sulfide or selenide with moments into a metal, as r²SCAN did GaV₄S₈ in our tests, though most such metals had no gap in HSE06 either.", "r²SCAN+rVV10 can give a metal moments that are too large, or that the real one lacks, and can choose the wrong order."], "caution": "Some of these results are doubtful; see the notes after them.", "values": {"has_imaginary_modes": false, "highest_frequency_cm-1": 398, "optical_frequencies_at_gamma_cm-1": [86, 106, 114, 120, 138, 147, 185, 218, 253, 256, 267, 270, 290, 296, 300, 302, 306, 314, 320, 328, 340, 348, 367, 391], "frequencies_at_zone_boundary_cm-1": {"q = (1, 0, 1/2)": [24, 28, 61, 88, 112, 117, 117, 134, 147, 190, 219, 251, 257, 267, 272, 288, 294, 297, 303, 306, 308, 321, 326, 334, 357, 366, 398], "q = (1, 0, 0)": [49, 51, 61, 69, 87, 96, 117, 147, 164, 171, 220, 262, 265, 268, 274, 275, 280, 286, 298, 299, 314, 326, 328, 343, 358, 376, 379], "q = (0, 0, 1/2)": [52, 55, 62, 71, 87, 96, 117, 148, 161, 168, 222, 262, 267, 268, 272, 275, 284, 289, 297, 298, 314, 325, 328, 340, 356, 378, 381], "q = (1/2, 1/2, 0)": [70, 131, 136, 144, 161, 164, 192, 204, 212, 218, 255, 259, 263, 268, 277, 280, 295, 304, 305, 314, 320, 323, 328, 328, 356, 356, 368], "q = (1/2, 1/2, 1/2)": [76, 131, 132, 146, 160, 166, 186, 203, 209, 221, 253, 260, 263, 268, 275, 284, 297, 305, 308, 318, 320, 321, 325, 327, 351, 354, 366]}, "dispersion_cm-1": {"(ζ, 0, 0)": {"ζ = 0": [0, 0, 0, 86, 106, 114, 120, 138, 147, 185, 218, 253, 256, 267, 270, 290, 296, 300, 302, 306, 314, 320, 328, 340, 348, 367, 391], "ζ = 1/2*": [23, 35, 52, 83, 83, 108, 124, 140, 158, 177, 219, 255, 263, 266, 269, 287, 288, 293, 299, 303, 311, 324, 329, 343, 353, 367, 388], "ζ = 1": [49, 51, 61, 69, 87, 96, 117, 147, 164, 171, 220, 262, 265, 268, 274, 275, 280, 286, 298, 299, 314, 326, 328, 343, 358, 376, 379]}, "(0, ζ, 0)": {"ζ = 0": [0, 0, 0, 86, 106, 114, 120, 138, 147, 185, 218, 253, 256, 267, 270, 290, 296, 300, 302, 306, 314, 320, 328, 340, 348, 367, 391], "ζ = 1/2*": [71, 131, 139, 141, 159, 165, 191, 206, 213, 221, 244, 262, 266, 271, 272, 284, 290, 303, 309, 311, 322, 323, 329, 330, 347, 365, 366], "ζ = 1": [49, 51, 61, 69, 87, 96, 117, 147, 164, 171, 220, 262, 265, 268, 274, 275, 280, 286, 298, 299, 314, 326, 328, 343, 358, 376, 379]}, "(0, 0, ζ)": {"ζ = 0": [0, 0, 0, 86, 106, 114, 120, 138, 147, 185, 218, 253, 256, 267, 270, 290, 296, 300, 302, 306, 314, 320, 328, 340, 348, 367, 391], "ζ = 1/4*": [24, 36, 52, 84, 86, 106, 124, 140, 157, 176, 220, 255, 263, 267, 269, 288, 290, 292, 299, 303, 312, 324, 328, 340, 354, 368, 389], "ζ = 1/2": [52, 55, 62, 71, 87, 96, 117, 148, 161, 168, 222, 262, 267, 268, 272, 275, 284, 289, 297, 298, 314, 325, 328, 340, 356, 378, 381]}}, "density_of_states": {"bin_width_cm-1": 20, "percent_of_modes": [0, 1, 1, 4, 3, 4, 5, 6, 5, 3, 4, 4, 7, 11, 10, 10, 9, 8, 5, 1]}, "mean_frequency_cm-1": 243, "mean_frequency_by_element_cm-1": {"Mn": 228, "V": 165, "S": 260}, "debye_temperature_of_the_mean_frequency_K": 465, "widest_gap_cm-1": 0, "zero_point_energy_meV_per_atom": 45.1, "vibrational_free_energy_meV_per_atom": {"50 K": 45, "100 K": 43, "200 K": 31, "298 K": 9, "600 K": -97, "1000 K": -296}, "vibrational_entropy_J_per_K_mol_atoms": {"50 K": 1.6, "100 K": 6.3, "200 K": 16.8, "298 K": 25.0, "600 K": 41.3, "1000 K": 53.8}, "isochoric_heat_capacity_J_per_K_mol_atoms": {"50 K": 3.5, "100 K": 10.6, "200 K": 19.1, "298 K": 22.0, "600 K": 24.2, "1000 K": 24.7}, "isochoric_specific_heat_at_298_K_J_per_g_K": 0.561, "mean_on_site_force_constant_N_per_m": {"Mn": 201, "V": 109, "S": 139}, "rms_displacement_along_one_axis_at_298_K_Å": {"Mn": 0.087, "V": 0.117, "S": 0.092}, "rms_displacement_along_one_axis_at_0_K_Å": {"Mn": 0.042, "V": 0.052, "S": 0.05}, "rms_displacement_by_axis_at_298_K_Å": {"Mn": {"a": 0.097, "b": 0.074, "c": 0.092}, "V": {"a": 0.112, "b": 0.099, "c": 0.131}, "S": {"a": 0.099, "b": 0.083, "c": 0.095}}}, "structure": {"cell": {"a": 15.061, "b": 3.283, "c": 6.98, "beta": 108.53}, "sites": [["Mn", "4i", 0.3358, 0, 0.6735], ["V", "2a", 0, 0, 0], ["S", "4i", 0.1663, 0, 0.0937], ["S", "4i", 0.1721, 0, 0.567], ["S", "4i", 0.4976, 0, 0.7542]], "relaxed_in": "r²SCAN+rVV10", "starting_structure": "a calculated one from the Alexandria database"}, "ground_state": {"method": "r²SCAN+rVV10", "program": "dft", "energy_above_hull_meV_per_atom": 35, "magnetic_order": "antiferromagnetic", "kind_of_order_is_decided_in_this_method": false}, "notes_on_the_results": {"notes": ["The zone's boundary is listed only where a wave doubles the cell. The softest mode there has 54% of its kinetic energy on S, 32% on Mn and 14% on V.", "The spectrum has no gap wider than 6 cm⁻¹.", "The displacements are rough, since they rest on long waves that slide layers, chains or molecules past one another.", "The forces are those of its calculated antiferromagnetic order at 0 K.", "The remaining notes are on the crystal's structure and ground state.", "The magnetic order is undecided, since the lowest states are too close to rank with confidence."]}, "run_times": {"this_property": ["r²SCAN+rVV10 single point, 92 runs (spin-polarised): from 19 s (18 atoms, 240 k-points) to 3.4 min (18 atoms, 432 k-points) on 16 vCPUs (AMD EPYC), summing to 2.6 h.", "phonopy, phonon spectrum and thermal properties from given force constants (9 atoms): 2 s on 4 vCPUs (Intel Xeon).", "phonopy, phonon density of states from given force constants (9 atoms): 2 s on 4 vCPUs (AMD EPYC).", "phonopy, phonon dispersion from given force constants (9 atoms): 1 s on 4 vCPUs (AMD EPYC).", "Together these used 42 vCPU-hours."]}}